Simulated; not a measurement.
{"formula": "LaNiIrO6", "space_group": "P312", "property": "Bader charges", "method": {"name": "r²SCAN+U (U = 2.4 eV on Ni), with Bader's analysis of the density", "program": "our DFT code", "known_error": "In our tests on over 100 crystals, our DFT code's and VASP's mean charges of an element differed by 0.01 e in the median, and by about 0.3 e at most, in perchlorates, where our DFT code's match a calculation with all the electrons."}, "notes": ["A Bader charge is not an oxidation state: in a salt it's usually smaller, and in an alloy it also counts how the atoms share the space.", "Our own script averages the atoms' charges, and gives any maximum of the density on a bond between two like atoms of a non-metal or metalloid to those atoms.", "The values leave out spin–orbit coupling.", "The remaining notes are on the crystal's structure and ground state.", "With spin–orbit coupling a gap in r²SCAN+U is usually too narrow, so it needn't be nearer the real one than the gap without.", "The magnetic orders were compared without spin–orbit coupling, which is strong on Ir, and can change which is lowest.", "r²SCAN+U can choose the wrong magnetic order, or give one to a crystal that really has none."], "caution": "The crystal's structure or ground state is in some doubt; see the notes after the results.", "structure": {"cell": {"a": 5.102, "c": 5.193}, "sites": [["La", "1a", 0, 0, 0], ["Ni", "1d", "1/3", "2/3", 0.5], ["Ir", "1f", "2/3", "1/3", 0.5], ["O", "6l", 0.3718, 0.0044, 0.7056]], "relaxed_in": "r²SCAN+U (U = 2.4 eV on Ni)", "starting_structure": "a calculated one from the Alexandria database"}, "values": {"mean_charges_e": {"La": 2.29, "Ni": 1.49, "Ir": 2.29, "O": -1.01}, "mean_basin_volumes_Å3": {"La": 19.1, "Ni": 7.5, "Ir": 10.6, "O": 13.3}}, "ground_state": {"method": "r²SCAN+U", "program": "our DFT code", "energy_above_hull_meV_per_atom": 42, "magnetic_order": "antiferromagnetic", "kind_of_order_is_decided_in_this_method": false}, "notes_on_the_results": {"notes": ["The remaining notes are on the crystal's structure and ground state.", "The magnetic order is undecided, since the states that were compared may fill their orbitals differently.", "In its magnetic order, a distortion strains the crystal by up to 1.6% and shifts atoms by up to 0.06 Å, which is averaged out in the structure that is given.", "The crystal has moments on Ir, which has no U, and in our tests on such compounds the gap in r²SCAN+U was typically a third of HSE06's."]}, "run_times": {"this_property": ["Our DFT code, r²SCAN+U single point with Bader charges (18 atoms, 256 k-points, spin-polarised): 55 s on 16 vCPUs (AMD EPYC)."]}}